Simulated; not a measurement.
{"formula": "Sc8Te3", "space_group": "C2/m", "property": "a calculation that gave no result", "of": {"calculation": "the analysis of the Fermi level"}, "method": {"name": "the analysis of the Fermi level, for the crystal as relaxed in r²SCAN", "program": "dft"}, "caution": "The crystal's structure or ground state is in some doubt; see the notes after the results.", "structure": {"cell": {"a": 29.044, "b": 3.86, "c": 22.417, "beta": 122.62}, "sites": [["Sc", "4i", 0.0073, 0, 0.4124], ["Sc", "4i", 0.0116, 0, 0.932], ["Sc", "4i", 0.0619, 0, 0.7846], ["Sc", "4i", 0.1509, 0, 0.69], ["Sc", "4i", 0.1676, 0, 0.348], ["Sc", "4i", 0.2017, 0, 0.9709], ["Sc", "4i", 0.2392, 0, 0.5424], ["Sc", "4i", 0.2773, 0, 0.8972], ["Sc", "4i", 0.288, 0, 0.3668], ["Sc", "4i", 0.3023, 0, 0.7453], ["Sc", "4i", 0.3282, 0, 0.1545], ["Sc", "4i", 0.3664, 0, 0.5627], ["Sc", "4i", 0.4077, 0, 0.0888], ["Sc", "4i", 0.426, 0, 0.9312], ["Sc", "4i", 0.4373, 0, 0.4466], ["Sc", "4i", 0.4602, 0, 0.785], ["Te", "4i", 0.0562, 0, 0.3267], ["Te", "4i", 0.1048, 0, 0.1868], ["Te", "4i", 0.1303, 0, 0.5377], ["Te", "4i", 0.1308, 0, 0.0301], ["Te", "4i", 0.2595, 0, 0.2207], ["Te", "4i", 0.4251, 0, 0.3069]], "relaxed_in": "r²SCAN", "starting_structure": "a calculated one from the Materials Project"}, "ground_state": {"method": "r²SCAN", "program": "dft", "energy_above_hull_meV_per_atom": 0, "magnetic_order": "ferrimagnetic", "kind_of_order_is_decided_in_this_method": false}, "notes_on_the_results": {"notes": ["The DFT code has no result, since this run didn't finish.", "The remaining notes are on the crystal's structure and ground state.", "The magnetic order is undecided, since the lowest states are too close to rank with confidence. DFT often gives a metal weak moments that the real one lacks, so this one's may not be real."]}, "run_times": {"this_calculation": ["r²SCAN single point with density of states (44 atoms, 9×9×9 k-mesh, 17×17×17 k-mesh for the density of states, spin-polarised): 4.4 h on 32 vCPUs (Intel Xeon).", "r²SCAN single point with density of states, out of memory (44 atoms, 14×14×14 k-mesh, 17×17×17 k-mesh for the density of states, spin-polarised): 35 s on 16 vCPUs (AMD EPYC).", "Together these used 139 vCPU-hours."]}}